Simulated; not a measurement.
{"formula": "Ba6RhAu3", "space_group": "P2_1/c", "property": "relaxed structure and formation energy", "method": {"name": "r²SCAN", "program": "dft", "known_error": "On alloys and other crystals with few anions or none in our tests, it missed measured formation enthalpies by 0.05 eV per atom and volumes by 1.5% on average. Its competing phases and elements may have used any of our builds. Put on one zero, their energies agreed within 0.13 meV per atom in nine of ten, but about one magnetic run in fifty ended in another state."}, "notes": ["A learned potential took the relaxation's first steps, and DFT finished it. No distortion of lower symmetry was looked for, except any that an order of spins or orbitals brings, so the crystal may be unstable against one.", "The values with spin–orbit coupling rest on a further run, with no atom moved. All the others leave it out.", "The hull is built from a list of measured and predicted phases of these elements, in the same method. Most of those were relaxed by a learned potential and then loosely by DFT, which in a few left the potential's cell as it was.", "In our tests the cohesive energies of 22 transition metals missed by 0.4 eV per atom on average, and a compound carries its elements' errors in proportion.", "The states at the Fermi level are averaged over about 0.1 eV.", "A label such as Ba1 counts that element's sites, in the structure's order.", "The formation energy is relative to bcc Ba, fcc Rh and fcc Au.", "Our list of phases has no other structure of this formula, so none was compared."], "structure": {"cell": {"a": 7.927, "b": 8.614, "c": 13.699, "beta": 121.97}, "sites": [["Ba", "4e", 0.0893, 0.0559, 0.2412], ["Ba", "4e", 0.2473, 0.6941, 0.0797], ["Ba", "4e", 0.3723, 0.1718, 0.0628], ["Rh", "2a", 0, 0, 0], ["Au", "2d", 0.5, 0, 0.5], ["Au", "4e", 0.3133, 0.1056, 0.7678]], "relaxed_in": "r²SCAN", "before_relaxation": {"source": "a calculated one from the Alexandria database", "space_group": "P2_1/c", "cell": {"a": 7.953, "b": 8.725, "c": 13.923, "beta": 122.32}, "sites": [["Ba", "4e", 0.0896, 0.0528, 0.2422], ["Ba", "4e", 0.2408, 0.6921, 0.0766], ["Ba", "4e", 0.3796, 0.1715, 0.0653], ["Rh", "2a", 0, 0, 0], ["Au", "2d", 0.5, 0, 0.5], ["Au", "4e", 0.3115, 0.1089, 0.7621]]}}, "values": {"formation_energy_eV_per_atom": -0.549, "energy_above_hull_meV_per_atom": 18, "cohesive_energy_eV_per_atom": 3.34, "band_gap_eV": 0.0, "states_at_fermi_level_per_eV_per_atom": 0.65, "unenhanced_sommerfeld_coefficient_mJ_per_K2_per_mol_of_atoms": 1.53, "density_g_per_cm3": 6.35, "volume_Å3_per_atom": 39.68, "magnetic_order": "none", "formation_energy_with_spin_orbit_eV_per_atom": -0.539, "band_gap_with_spin_orbit_eV": 0.0, "states_at_fermi_level_with_spin_orbit_per_eV_per_atom": 0.66, "dimensions_of_bonding": 3, "is_polar": false, "nearest_neighbours_Å": {"Ba–Rh": 2.99, "Ba–Au": 3.21}, "neighbours": {"Ba1": "1 Rh at 3.03 Å and 3 Au (1 at 3.33, 1 at 3.34 and 1 at 3.42 Å)", "Ba2": "1 Rh at 3.12 Å and 3 Au (1 at 3.21, 1 at 3.43 and 1 at 3.49 Å)", "Ba3": "1 Rh at 2.99 Å and 4 Au at 3.27 to 3.86 Å", "Rh": "6 Ba (2 at 2.99, 2 at 3.03 and 2 at 3.12 Å) [octahedron]", "Au1": "6 Ba (2 at 3.21, 2 at 3.27 and 2 at 3.34 Å) [octahedron, angles 84 to 96°]", "Au2": "7 Ba at 3.33 to 3.86 Å"}, "lowest_mixture_of_other_formulas": [{"formula": "Ba5RhAu2", "space_group": "Pbam", "share_of_atoms": 0.8, "formation_energy_eV_per_atom": -0.512, "structure_is_by_analogy": true}, {"formula": "BaAu", "space_group": "Pnma", "share_of_atoms": 0.2, "formation_energy_eV_per_atom": -0.789, "structure_is_from": "the Materials Project"}], "energy_above_that_mixture_meV_per_atom": 18}, "notes_on_the_results": {"notes": ["The relaxed crystal is itself among the listed phases, one from Alexandria.", "No lower state came from starting with parallel or opposed spins. The first, coarse run had moments, which died in the relaxation."]}, "run_times": {"relaxation_and_ground_state": ["The learned potential PET-MAD, first guess at the structure, which DFT may not use (20 atoms): 11 s on 4 vCPUs (Intel Xeon).", "r²SCAN single point (20 atoms, 12 k-points, spin-polarised): 1.7 min on 4 vCPUs (Intel Xeon).", "r²SCAN single point, 10 runs (20 atoms, 48 k-points, light settings): from 7 s to 67 s (spin-polarised) on 16 vCPUs, summing to 5.4 min.", "r²SCAN relaxation, 2 runs (20 atoms): 22 s (120 k-points, 2 steps) and 2.6 min (60 k-points, spin-polarised, 6 steps) on 16 vCPUs.", "r²SCAN single point with band energies (20 atoms, 60 k-points, bands at 126 k-points): 52 s on 16 vCPUs (AMD EPYC).", "r²SCAN single point with density of states (20 atoms, 30 k-points, 240-point k-mesh for the density of states): 27 s on 16 vCPUs (AMD EPYC).", "r²SCAN+SOC single point with density of states (20 atoms, 30 k-points, 240-point k-mesh for the density of states): 1.8 min on 16 vCPUs (AMD EPYC).", "Together these used 3.2 vCPU-hours."]}}